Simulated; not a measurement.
{"material": "amorphous Zn₇₀Si₁₆In₁₄ oxide", "family": "amorphous oxide semiconductors", "design": {"base": "Zn", "second": "Si", "second_percent": 16, "third": "In", "third_percent": 14, "fourth": null, "fourth_percent": 0}, "nominal_atomic_percent": {"In": 6.28, "O": 55.16, "Si": 7.17, "Zn": 31.39}, "method": "One cell of this glass, which learned potentials quenched from the melt and DFT then relaxed. One cell's values scatter about the glass's. Springs kept the hot anions from pairing. So fast a quench leaves more disorder than a real glass has, and the composition may really crystallise or unmix. VASP then calculated the cells in r²SCAN+rVV10 at one k-point, without spin. A cell counts as relaxed if no force is over 0.15 eV/Å. A learned potential proposes how the ions follow a strain or a field, and directions in which it slides are pinned. That can leave one cell's modulus a fifth too high. The moduli are Voigt's averages, an upper bound. Neighbours are counted within 1.32 times the cation's usual distance to its three nearest anions, and their means are over the cations. The mean bond length averages each kind of bond's median. The formation energy is from the elements' crystals and molecules, whose runs had their own cutoff and k-meshes, with no correction. The electrons' responses are plain r²SCAN's. The spectrum is of independent electrons on a finer mesh, with the empty bands raised by HSE06's shift. Tauc's line is fitted where α is 30,000 to 200,000 per cm, and no gap is given where it ends well below the cells' lowest transitions. The index is at 633 nm, from ε∞ in a finite field, with that spectrum's dispersion.", "check_against_measurements": {"summary": "Against measurements on dense films and bulk glasses of oxides and oxynitrides, this method's mean error, and its root-mean-square error in a change, were: density 1% low and 5% (45 cases); Young's modulus 18% low and 21% (29 cases); index 1% high and 3% (34 cases); dielectric constant κ 3% low and 37% (76 cases); Tauc gap 13% low and 23% (31 cases, and 1 with no value). Over amorphous materials of all sorts, they were 1% high and 2% for 50 bond lengths, and 1% high and 13% for 53 coordination numbers. No formation energy or thermal conductivity was compared.", "properties": {"density": {"bar": "met", "least_change_taken_as_resolved": "12%"}, "Young's modulus": {"bar": "missed, with an error in a change of 21% (23% among films), against a bar of 11% and 64% for predicting no change", "least_change_taken_as_resolved": "26%"}, "refractive index": {"bar": "missed, with an error in a change of 4.1% among films, against a bar of 3.5% and 19% for predicting no change", "least_change_taken_as_resolved": "7%"}, "dielectric constant κ": {"bar": "missed, with an error in a change of 37% (45% among films), against a bar of 15% and 90% for predicting no change", "least_change_taken_as_resolved": "57%"}, "mean bond length": {"bar": "missed, with an error in a change of 2.7% among films, against a bar of 2% and 22% for predicting no change", "least_change_taken_as_resolved": "4%"}, "mean coordination number": {"bar": "missed, with an error in a change of 13% (15% among films), against a bar of 10% and 69% for predicting no change", "least_change_taken_as_resolved": "17%"}}}, "atoms_in_the_cell": {"In": 6, "O": 54, "Si": 7, "Zn": 31}, "density_g_per_cm3": 5.137, "youngs_modulus_gpa": 90.599, "mean_coordination": 4.295, "mean_bond_length_angstrom": 1.962, "formation_energy_ev_per_atom": -1.876, "bulk_modulus_gpa": 91.549, "shear_modulus_gpa": 33.931, "failures": [], "structure_from_the_learned_potential": {"cubic_cell_side_angstrom": 10.727, "positions_angstrom": {"In": [[9.364, 8.728, 1.44], [3.461, 1.666, 0.873], [0.382, 0.599, 9.956], [10.059, 5.702, 6.566], [9.024, 2.914, 4.346], [3.588, 9.103, 0.379]], "O": [[4.171, 2.47, 2.881], [0.401, 8.424, 2.862], [9.692, 4.136, 7.973], [8.365, 6.924, 5.965], [6.669, 0.81, 9.198], [0.184, 4.916, 1.551], [7.665, 1.47, 3.72], [5.84, 7.35, 4.002], [2.221, 2.572, 6.236], [4.592, 3.907, 7.729], [10.095, 2.588, 2.566], [10.682, 7.126, 8.031], [7.347, 9.135, 0.799], [5.134, 10.663, 4.551], [6.996, 3.663, 9.42], [7.424, 1.865, 0.857], [6.466, 7.05, 8.39], [2.101, 0.079, 0.375], [1.574, 1.978, 8.702], [10.128, 10.667, 1.182], [5.553, 2.461, 5.663], [4.951, 9.053, 9.561], [8.175, 9.412, 3.825], [4.501, 2.911, 10.411], [8.571, 7.096, 2.475], [10.363, 2.749, 10.672], [4.751, 0.088, 1.349], [9.783, 1.162, 5.609], [10.611, 6.53, 4.521], [6.667, 4.754, 6.425], [8.274, 4.745, 3.942], [1.777, 2.793, 1.483], [1.878, 0.1, 6.788], [5.047, 7.477, 1.303], [1.576, 5.169, 6.575], [9.959, 7.678, 10.512], [3.024, 8.986, 2.413], [1.801, 4.932, 9.722], [4.37, 4.903, 5.211], [0.435, 9.482, 8.84], [5.95, 5.032, 1.533], [7.003, 10.061, 6.49], [2.47, 7.165, 4.382], [9.447, 1.166, 8.672], [4.547, 5.826, 10.043], [4.034, 1.162, 7.762], [2.967, 7.485, 7.522], [1.96, 4.024, 4.094], [10.556, 3.687, 5.562], [3.408, 5.589, 1.872], [2.234, 7.556, 10.592], [8.574, 8.838, 8.581], [0.691, 8.853, 5.462], [1.839, 0.45, 3.647]], "Si": [[2.472, 1.455, 7.431], [0.96, 7.771, 4.26], [1.462, 3.872, 5.616], [4.744, 5.908, 0.92], [10.067, 8.279, 9.039], [0.241, 3.281, 1.376], [5.254, 3.949, 6.247]], "Zn": [[1.74, 6.707, 8.908], [5.752, 1.799, 3.776], [6.812, 5.173, 8.369], [7.411, 8.136, 7.082], [3.107, 6.263, 5.999], [9.636, 5.54, 2.842], [5.296, 0.553, 6.433], [8.776, 1.143, 1.985], [9.0, 7.798, 4.353], [6.781, 8.38, 9.863], [3.954, 7.45, 3.145], [8.264, 0.107, 5.086], [6.773, 7.531, 2.118], [3.777, 10.493, 3.263], [1.247, 10.07, 2.091], [6.966, 5.877, 4.843], [8.312, 2.312, 9.816], [2.134, 2.267, 3.39], [6.31, 3.455, 0.57], [1.645, 8.965, 7.261], [5.455, 2.255, 8.791], [0.72, 0.116, 5.209], [1.68, 5.987, 0.819], [3.817, 4.365, 3.364], [4.503, 7.388, 8.724], [6.413, 0.177, 0.335], [7.994, 10.684, 8.159], [6.311, 9.174, 4.416], [0.436, 3.786, 9.145], [3.554, 4.271, 9.351], [9.877, 2.359, 7.191]]}}, "structure_relaxed_by_dft": {"cubic_cell_side_angstrom": 10.687, "positions_angstrom": {"In": [[9.33, 8.685, 1.438], [3.458, 1.661, 0.883], [0.39, 0.606, 9.913], [10.01, 5.683, 6.53], [8.983, 2.893, 4.343], [3.584, 9.084, 0.364]], "O": [[4.152, 2.463, 2.871], [0.39, 8.374, 2.836], [9.618, 4.148, 7.949], [8.321, 6.899, 5.935], [6.648, 0.807, 9.151], [0.172, 4.906, 1.541], [7.63, 1.452, 3.698], [5.795, 7.321, 3.986], [2.244, 2.557, 6.188], [4.562, 3.886, 7.7], [10.065, 2.572, 2.572], [10.652, 7.102, 7.986], [7.33, 9.112, 0.8], [5.094, 10.615, 4.55], [6.981, 3.655, 9.416], [7.396, 1.862, 0.859], [6.462, 7.02, 8.371], [2.105, 0.092, 0.355], [1.563, 2.0, 8.655], [10.093, 10.623, 1.167], [5.562, 2.434, 5.656], [4.944, 9.043, 9.504], [8.145, 9.375, 3.782], [4.488, 2.9, 10.381], [8.522, 7.056, 2.455], [10.313, 2.736, 10.632], [4.737, 0.078, 1.361], [9.735, 1.155, 5.591], [10.566, 6.478, 4.503], [6.672, 4.72, 6.418], [8.224, 4.712, 3.934], [1.774, 2.786, 1.474], [1.873, 0.097, 6.762], [5.029, 7.469, 1.268], [1.583, 5.149, 6.577], [9.933, 7.622, 10.479], [2.991, 8.945, 2.389], [1.785, 4.92, 9.703], [4.39, 4.885, 5.181], [0.444, 9.453, 8.816], [5.897, 5.012, 1.576], [6.976, 10.007, 6.46], [2.46, 7.142, 4.378], [9.427, 1.168, 8.632], [4.543, 5.79, 9.998], [4.025, 1.151, 7.751], [2.983, 7.464, 7.479], [1.962, 4.036, 4.077], [10.528, 3.662, 5.553], [3.372, 5.599, 1.864], [2.231, 7.55, 10.533], [8.55, 8.812, 8.563], [0.657, 8.811, 5.442], [1.814, 0.451, 3.629]], "Si": [[2.471, 1.455, 7.399], [0.945, 7.727, 4.243], [1.471, 3.865, 5.6], [4.715, 5.896, 0.914], [10.041, 8.244, 9.011], [0.237, 3.271, 1.373], [5.254, 3.925, 6.233]], "Zn": [[1.747, 6.678, 8.859], [5.723, 1.779, 3.759], [6.851, 5.155, 8.352], [7.39, 8.107, 7.061], [3.124, 6.229, 5.977], [9.573, 5.5, 2.82], [5.274, 0.526, 6.427], [8.736, 1.119, 1.987], [8.956, 7.758, 4.328], [6.767, 8.366, 9.82], [3.921, 7.414, 3.122], [8.229, 0.096, 5.063], [6.734, 7.529, 2.112], [3.741, 10.436, 3.266], [1.231, 10.038, 2.067], [6.915, 5.848, 4.82], [8.295, 2.305, 9.786], [2.114, 2.268, 3.39], [6.283, 3.448, 0.596], [1.645, 8.923, 7.231], [5.446, 2.262, 8.762], [0.704, 0.109, 5.191], [1.638, 6.004, 0.816], [3.823, 4.36, 3.329], [4.502, 7.356, 8.692], [6.385, 0.183, 0.331], [7.984, 10.654, 8.115], [6.282, 9.139, 4.404], [0.405, 3.806, 9.115], [3.522, 4.241, 9.317], [9.864, 2.363, 7.165]]}}, "run_times": ["melt and quench on the learned potential PET-MAD-S 1.6 (with VASP's single points, to correct its pressure), 6 runs (96 to 98 atoms): 2,541 to 5,254 s each on 16 vCPUs (AMD EPYC, Intel Xeon).", "r²SCAN+rVV10 relaxation in VASP, 6 runs (96 to 98 atoms): 849 to 2,242 s each on 16 vCPUs (AMD EPYC).", "r²SCAN response to a field in VASP, 4 runs (96 to 98 atoms): 3,257 to 3,889 s each on 16 vCPUs (AMD EPYC).", "r²SCAN+rVV10 force constants in VASP, 4 runs (96 to 98 atoms): 1,689 to 4,223 s each on 16 vCPUs (AMD EPYC, Intel Xeon).", "r²SCAN+rVV10 elastic constants in VASP, 6 runs (96 to 98 atoms): 2,342 to 4,250 s each on 16 vCPUs (AMD EPYC, Intel Xeon).", "HSE06 levels in VASP, 4 runs (96 to 98 atoms): 297 to 444 s each on 16 vCPUs (AMD EPYC, Intel Xeon).", "r²SCAN optical spectrum in VASP, 4 runs (96 to 98 atoms): 1,147 to 1,885 s each on 16 vCPUs (AMD EPYC, Intel Xeon).", "r²SCAN response to a field in VASP (again, by damped steps, as the Born charges had missed their sum rule) (98 atoms): 5,428 s on 16 vCPUs (AMD EPYC)."]}